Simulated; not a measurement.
{"material": "amorphous Fe₄₀Ni₄₀B₂₀", "nominal_atomic_percent": {"B": 20.0, "Fe": 40.0, "Ni": 40.0}, "how_its_cells_were_made": "The learned potential PET-OMat-S 1.0 cooled 4 melts of about 100 atoms (starting temperature 2600 to 2800 K) at 72 to 77 K/ps, with its pressure corrected to DFT's, to 45% of their starting temperature, and then to 300 K in a few ps. VASP, in r²SCAN at one k-point, with collinear spin from a ferromagnetic start, then relaxed each glass's atoms and volume at 0 K. So fast a quench leaves more disorder than a real glass has, and the composition may really crystallise or unmix.", "cell": "Number 1 of 4. One cell's values scatter about the glass's.", "atoms_in_the_cell": {"B": 20, "Fe": 40, "Ni": 40}, "structure": {"method": "A learned potential's quench, relaxed in r²SCAN by VASP.", "cubic_cell_side_angstrom": 10.063, "positions_angstrom": {"B": [[9.16, 0.92, 2.15], [6.43, 8.06, 2.23], [1.43, 2.09, 4.76], [4.39, 5.67, 7.74], [1.48, 9.58, 0.4], [7.06, 10.0, 7.95], [7.1, 3.12, 9.62], [1.83, 5.3, 2.69], [6.71, 0.07, 4.5], [6.5, 3.61, 6.67], [2.45, 5.09, 10.02], [9.81, 2.92, 7.61], [4.34, 1.84, 3.6], [2.22, 7.01, 5.31], [6.6, 8.55, 8.81], [8.98, 6.33, 1.34], [7.64, 6.96, 5.1], [4.91, 5.54, 2.25], [4.02, 0.98, 5.1], [3.15, 0.05, 7.92]], "Fe": [[1.1, 8.98, 5.02], [3.3, 3.9, 8.54], [1.1, 9.39, 8.33], [9.9, 4.82, 6.55], [5.04, 9.69, 6.16], [1.7, 3.21, 6.57], [0.69, 7.68, 0.17], [1.21, 1.12, 1.62], [4.96, 3.79, 3.44], [4.63, 4.31, 6.07], [4.63, 5.84, 0.01], [8.05, 8.06, 0.75], [8.71, 8.51, 8.65], [6.96, 6.41, 9.04], [3.28, 8.56, 9.71], [9.73, 2.97, 2.09], [7.92, 4.83, 5.16], [6.9, 8.28, 6.67], [3.42, 4.38, 1.56], [0.02, 1.18, 6.15], [0.95, 4.53, 8.6], [1.32, 5.07, 4.74], [7.04, 0.22, 10.02], [10.04, 8.85, 2.32], [6.36, 5.78, 6.7], [4.96, 10.01, 3.43], [0.67, 5.06, 1.01], [9.8, 3.3, 4.51], [5.91, 2.14, 5.14], [8.15, 4.24, 8.13], [7.4, 9.88, 2.38], [9.56, 0.12, 0.26], [1.93, 3.02, 0.34], [7.46, 3.98, 2.92], [1.34, 1.75, 8.36], [4.18, 1.99, 7.28], [8.04, 1.7, 3.88], [0.75, 7.12, 7.42], [5.03, 2.13, 9.94], [3.42, 8.52, 4.4]], "Ni": [[5.94, 1.88, 2.39], [4.93, 7.57, 8.07], [3.49, 5.77, 3.82], [6.68, 6.16, 1.57], [9.41, 8.97, 6.58], [5.71, 4.18, 8.51], [0.19, 0.83, 3.8], [6.0, 5.86, 4.03], [9.61, 2.76, 9.69], [4.59, 7.52, 2.48], [9.31, 6.18, 9.3], [2.61, 6.68, 1.26], [5.6, 8.05, 0.35], [8.17, 7.2, 3.1], [2.56, 0.74, 3.71], [8.27, 2.74, 6.26], [8.26, 4.52, 0.62], [2.96, 0.85, 9.79], [6.6, 1.94, 7.99], [2.87, 8.31, 6.91], [2.39, 0.62, 6.2], [1.83, 3.27, 3.02], [7.57, 0.53, 6.17], [3.56, 1.96, 1.82], [9.76, 6.98, 5.01], [2.61, 9.07, 1.99], [2.57, 5.54, 6.64], [4.85, 0.02, 1.12], [8.91, 0.97, 8.18], [8.51, 6.61, 7.02], [9.68, 5.35, 3.06], [5.89, 3.98, 1.01], [7.81, 2.09, 1.11], [3.29, 2.81, 4.92], [5.03, 10.01, 8.63], [6.19, 8.2, 4.32], [4.46, 6.89, 5.79], [1.5, 7.2, 3.34], [2.72, 6.52, 8.74], [8.56, 9.2, 4.42]]}}, "density": {"method": "The volume that VASP's r²SCAN gave after the learned potential's quench.", "known_error": "Against 31 measured amorphous metals it was 3% high on average, and its root-mean-square error in a change was 9%.", "g_per_cm3": 7.82}}